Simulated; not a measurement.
{"formula": "Mn2ZnAs2", "space_group": "C2", "property": "relaxed structure and ground state", "method": {"name": "r²SCAN0", "program": "dft", "in_general": "The crystal is relaxed with density functional theory in a plane-wave PAW code, using r²SCAN0, a hybrid of r²SCAN with a quarter of exact exchange, with spin. DFT starts from a learned potential's guess (PET-MAD or PET-OMat) where that lies near the starting structure, and from the starting structure too where the guess goes far. A few collinear magnetic orders are tried wherever a moment survives, and the relaxation keeps the starting symmetry unless such an order lowers it. All this is at 0 K, for perfectly ordered crystals, without zero-point energy, spin–orbit coupling, a Hubbard U or long-range dispersion forces. Here r²SCAN relaxes each crystal first and searches its magnetic orders. r²SCAN0 then relaxes it again on a coarser k-mesh, and its energy is corrected to the usual mesh by the change that r²SCAN shows between the two. In HSE06, where we tested it, that leaves an error of about 2 meV per atom in an insulator, and up to 20 in a metal. Where both functionals give a crystal no moments and a gap of over 0.15 eV, and r²SCAN shows that the coarser mesh displaces its structure, that is corrected in the same way.", "caveats": ["This follows a structure of 1991, with all the Zn in octahedra. The real crystal may have Zn and Mn mixed."]}, "values": {"volume_Å3_per_atom": 20.4, "density_g_per_cm3": 5.29, "formation_energy_eV_per_atom": -0.445, "band_gap_eV": 2.02, "least_direct_gap_eV": 2.25, "magnetic_order": "antiferromagnetic", "net_spin_moment_μB_per_formula_unit": 0.0, "largest_atomic_spin_moment_μB": 4.35}, "structure": {"cell": {"a": 6.704, "b": 4.616, "c": 6.668, "beta": 98.69}, "sites": [["Mn", "4c", 0.174, 0, 0.3634], ["Zn", "2a", 0, 0.2883, 0], ["As", "4c", 0.2134, 0.0149, 0.7636]], "relaxed_in": "r²SCAN0", "starting_structure": "a calculated one from the Materials Project", "before_relaxation": {"space_group": "P-3m1", "cell": {"a": 3.958, "c": 6.418}, "sites": [["Mn", "2d", "1/3", "2/3", 0.3775], ["Zn", "1a", 0, 0, 0], ["As", "2d", "1/3", "2/3", 0.7563]]}}, "notes_on_the_results": {"notes": ["Relaxed Mn₂ZnAs₂: space group C2, 5 atoms in the primitive cell, 20.40 Å³ per atom, 5.29 g/cm³", "The crystal began in space group P-3m1 with 5 atoms in the primitive cell, and lost some of that symmetry.", "Neighbours: Mn has 4 As at 2.55 to 2.67 Å, 1 Zn at 2.85 Å and 3 Mn (2 at 3.02 and 1 at 3.17 Å) [MnAs₄ tetrahedron, angles 101 to 124°]. Zn has 4 As (2 at 2.52 and 2 at 2.61 Å) and 2 Mn at 2.85 Å [ZnAs₄ tetrahedron, angles 98 to 131°]. As has 2 Zn at 2.52 and 2.61 Å and 4 Mn at 2.55 to 2.67 Å.", "Formation energy: −0.445 eV per atom, from antiferromagnetic δ-Mn (space group Im-3m, not its usual form), hcp Zn (space group P6_3/mmc) and grey As (space group R-3m).", "Magnetism: antiferromagnetic, with no net moment. Spins are opposed in all of the Mn–Mn pairs at 3.02 Å and in none at 3.17 Å. The moments within atomic spheres, whose radii are about 0.4 of each atom's shortest bond and so grow with it, are Mn ±4.35 μB. r²SCAN searched the magnetic orders from 19 collinear starts, and its best with opposed spins was then relaxed in r²SCAN0, as were parallel spins. In r²SCAN0 it lies 219 meV per Mn below them, give or take 50 on these k-meshes. So that difference isn't given as the energy between orders. In r²SCAN itself, the best order with opposed spins lies 350 meV per Mn below parallel spins. The parallel state has little or no gap there.", "r²SCAN had relaxed the crystal to 19.50 Å³ per atom.", "Band gap (r²SCAN0): 2.02 eV, indirect. The least direct gap is 2.25 eV. That is in the zone of the magnetic cell, which is twice as large as the crystal's primitive cell and folds its bands. On this structure r²SCAN's gap is 0.68 eV, and its least direct gap is 0.85 eV."]}, "run_times": {"this_calculation": ["The learned potential PET-OMat, first guess at the structure, which DFT may not use (5 atoms): 8 s on 4 vCPUs (AMD EPYC).", "r²SCAN single point, 12 runs (spin-polarised): from 11 s (5 atoms, 144 k-points) to 28 s (5 atoms, 384 k-points, light settings) on 4 vCPUs, summing to 3.5 min.", "r²SCAN single point, 25 runs (spin-polarised): from 9 s (10 atoms, 288 k-points, light settings) to 66 s (20 atoms, 256 k-points) on 16 vCPUs, summing to 8.4 min.", "r²SCAN relaxation, 13 runs (spin-polarised): from 4 s (5 atoms, 450 k-points, 2 steps) to 83 s (20 atoms, 105 k-points, 7 steps) on 16 vCPUs, summing to 5.9 min.", "r²SCAN0 single point, 2 runs (10 atoms, spin-polarised): 17 s (36 k-points) and 50 s (32 k-points) on 16 vCPUs (AMD EPYC).", "r²SCAN0 single point, 3 runs (spin-polarised): from 3.0 min (10 atoms, 32 k-points) to 19 min (20 atoms, 16 k-points) on 16 vCPUs (Intel Xeon), summing to 33 min.", "r²SCAN0 relaxation (10 atoms, 32 k-points, spin-polarised, 5 steps): 94 s on 16 vCPUs (Intel Xeon).", "r²SCAN0 relaxation (20 atoms, 16 k-points, spin-polarised, 8 steps): 73 min on 16 vCPUs (Intel Xeon).", "r²SCAN single point with band energies, 3 runs (10 atoms, 225 k-points, spin-polarised): from 9 s (bands at 11 k-points) to 25 s (bands at 165 k-points) on 16 vCPUs (AMD EPYC), summing to 46 s.", "r²SCAN0 single point with band energies (10 atoms, 36 k-points, bands at 7 k-points, spin-polarised): 47 s on 16 vCPUs (AMD EPYC).", "Together these used 34 vCPU-hours."]}}